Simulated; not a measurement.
{"formula": "Cs2KMo3F12", "space_group": "R-3m", "property": "magnetic ordering temperature, exchange couplings and magnons", "method": {"name": "r²SCAN+U (U = 2.7 eV on Mo) fit to collinear orders' energies, with a classical Monte Carlo", "program": "The DFT code and UppASD 6.0.2", "known_error": "On oxides and fluorides with a U it was mostly too low, and came within a quarter of the measured ordering temperature for 7 of 9 in our first test but only 1 of 11 in a second, where it gave 0.1 to 2 times the measured one, and it was far too high for a ferromagnetic iodide."}, "notes": ["These values belong to the calculated collinear order, which may well not be the real one, and another order would have others.", "The couplings are from the energies of collinear orders, with the relaxed crystal held. 14 runs were made, in cells of up to 36 atoms. The k-meshes have 15 to 27 points.", "The model leaves out anisotropy, which can hold a collinear order against a small gain.", "The Curie–Weiss temperature is much rougher than an ordering temperature, and can have the wrong sign where couplings compete.", "A coupling's neighbours are the number of such pairs that an atom of its first site has, on average.", "With the same couplings, quantum spins S would have mean-field and Curie–Weiss temperatures (S + 1)/S times as large as these classical ones.", "With a U the couplings and magnons may still be too strong. Classical spins order too low, which can hide that in the temperature.", "The remaining notes are on the crystal's structure and ground state.", "The gap in r²SCAN+U may be too narrow, but a U on Mo or W can also open a gap in a crystal that is really a metal.", "r²SCAN+U can choose the wrong magnetic order, or give one to a crystal that really has none."], "caution": "Some of these results are doubtful; see the notes after them.", "values": {"curie_temperature_K": null, "mean_field_temperature_K": null, "curie_weiss_temperature_K": -5.8, "model_keeps_the_order": false, "magnon_bandwidth_meV": null, "mean_spins_with_what_they_induce_μB": {"Mo": 3.0}, "chief_couplings": [{"pair": "Mo–Mo", "distance_Å": 3.91, "neighbours": 4, "spins": "67% opposed", "J_meV": -0.4}, {"pair": "Mo–Mo", "distance_Å": 6.76, "neighbours": 4, "spins": "67% opposed", "J_meV": 0.01}, {"pair": "Mo–Mo", "distance_Å": 6.78, "neighbours": 4, "spins": "67% opposed", "J_meV": 0.01}, {"pair": "Mo–Mo", "distance_Å": 7.82, "neighbours": 4, "spins": "parallel", "J_meV": 0.01}]}, "structure": {"cell": {"a": 7.824, "c": 19.1}, "sites": [["Cs", "6c", 0, 0, 0.3808], ["K", "3a", 0, 0, 0], ["Mo", "9d", 0.5, 0, 0.5], ["F", "18h", 0.1324, 0.8676, 0.1542], ["F", "18h", 0.1538, 0.8462, 0.7277]], "relaxed_in": "r²SCAN+U (U = 2.7 eV on Mo)", "starting_structure": "a calculated one from the Alexandria database"}, "ground_state": {"method": "r²SCAN+U", "program": "dft", "energy_above_hull_meV_per_atom": 10, "magnetic_order": "ferrimagnetic", "kind_of_order_is_decided_in_this_method": false}, "notes_on_the_results": {"notes": ["They are fitted to E = −Σ J e·e over pairs of unit vectors, so a positive J favours parallel spins. There are 7 couplings, out to 7.8 Å, which take in those of longer bonds. Of the couplings, 3 are too small to tell from none, and taken as none. The fit misses the energies by 0.00 meV per spin, where those energies span 1.1 meV per spin.", "All of one atom's couplings add up to: Mo +0.54 meV. In such a sum each counts as positive where it favours this order. In the model, parallel spins lie 1.0 meV per spin above this order, with the structure held.", "Cooled in UppASD, the model ends in a spiral or canted state, 0.15 meV per spin below this order. That gain is 35.6% of the cooled state's energy. In that state the Mo–Mo pairs at 3.91 Å that are parallel in this order have a mean cosine of −0.50, and the Mo–Mo pairs at 3.91 Å that are opposed in this order have a mean cosine of −0.50.", "In a classical Monte Carlo (UppASD) the cooled state orders at 0.18 K, against 3.2 K in mean field. Since that state isn't the collinear order that was calculated, neither of its temperatures is given as a value. In one direction its order has next to no stiffness, since its layers or chains are hardly coupled or since couplings cancel, and a lone layer or chain of such spins never quite orders. So the Monte Carlo's figure is only an estimate: the temperature at which the order spreads across the finite sample that was simulated, or across one of its layers. Whether and where the real crystal orders would depend on its anisotropy and on quantum fluctuations, which are left out. In a ferrimagnet the Curie–Weiss temperature describes only the susceptibility far above the transition, and says little about the transition itself.", "The remaining notes are on the crystal's structure and ground state.", "The magnetic order is undecided, since the lowest states are too close to rank with confidence.", "The gap depends on the order: in r²SCAN+U and on the same k-points, another state, with opposed spins and no net moment, has a gap that is 0.33 eV wider."]}, "run_times": {"this_property": ["r²SCAN+U single point, 4 runs (spin-polarised): from 16 s (18 atoms, 3×3×3 k-mesh) to 31 s (36 atoms, 16 k-points) on 4 vCPUs (Intel Xeon), summing to 1.7 min.", "r²SCAN+U single point, 10 runs (36 atoms, spin-polarised): from 10 s to 36 s (both of those: 18 k-points) on 16 vCPUs, summing to 3.1 min.", "UppASD, classical Heisenberg Monte Carlo temperature scan with the model's ground state (3 spins and 24 couplings per cell, supercells of some thousands of spins): 62 s on 16 vCPUs (AMD EPYC).", "Together these used 74 vCPU-minutes."]}}